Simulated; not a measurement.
{"formula": "Sr2CaSnH2", "space_group": "Cmcm", "property": "orbital make-up of the electronic states", "method": {"name": "r²SCAN+rVV10, with Löwdin's projections of the states", "program": "our DFT code", "known_error": "In our tests on 61 crystals, our DFT code and VASP agreed within 0.05 eV on a centre and 1 point on a share nine times in ten, but another choice of orbitals often changes a share by 10 to 60% of itself, and typically moves a centre by 0.1 eV, or by 0.3 for an early metal's d and 0.7 for a metal's p."}, "notes": ["Our DFT code projects the states on free atoms' orbitals, made orthogonal by Löwdin's method, and our own script averages over energy, so counts and shares are approximate.", "A shell's centre is the mean energy of the middle 80% of its filled states, over all its element's atoms, and its marks are the means around their 10% and 90% points. Its count includes its share of the bonds, so a formally empty shell has one too.", "Energies are from the valence-band top, and states are counted down to −12 eV, or −17 for Sn 5s and Sn 5p. A shell may have gaps between its marks, so its centre is a mean and needn't be a level. Weight in a distant band can pull a mark far out, and the centre too.", "The shares of the highest filled and the lowest empty state are means over any states that are degenerate with them. Those within 0.3 eV can differ, since a flatter band nearby can outweigh that state.", "The rest of the states lies in shells that aren't named, such as most elements' outer s, or in no orbital, as between the atoms. Most metals' empty p shells aren't projected on, so their neighbours' counts and shares take in part of that weight.", "The empty d shells of Sr and Ca are projected on for the shares, and not for the counts.", "The d shells of Sr and Ca are wide enough to take in part of the neighbours' states, so their weight in the filled states can be too high.", "These states are calculated without spin–orbit coupling, which would split Sn 5p."], "caution": "The crystal's structure or ground state is in some doubt; see the notes after the results.", "values": {"filled_shells": {"Sn 5s": {"electrons_per_atom": 1.7, "centre_eV": -6.12, "lower_mark_eV": -6.4, "upper_mark_eV": -5.3}, "Sn 5p": {"electrons_per_atom": 4.4, "centre_eV": -0.64, "lower_mark_eV": -1.4, "upper_mark_eV": -0.2}, "H 1s": {"electrons_per_atom": 1.6, "centre_eV": -3.76, "lower_mark_eV": -4.8, "upper_mark_eV": -2.6}}, "shares_within_0.3_eV_of_the_valence_band_top_percent": {"Sn 5p": 60, "Sr 4d": 27, "Ca 3d": 7, "H 1s": 1, "the rest": 4}, "shares_within_0.3_eV_of_the_conduction_band_bottom_percent": {"Sr 4d": 48, "Ca 3d": 31, "Sn 5p": 6, "H 1s": 1, "the rest": 14}, "shares_of_the_highest_filled_state_percent": {"Sn 5p": 62, "Sr 4d": 31, "H 1s": 3, "Ca 3d": 2, "the rest": 3}, "shares_of_the_lowest_empty_state_percent": {"Sr 4d": 51, "Ca 3d": 32, "Sn 5p": 2, "the rest": 16}}, "structure": {"cell": {"a": 9.427, "b": 11.817, "c": 5.4}, "sites": [["Sr", "8g", 0.2031, 0.1164, 0.25], ["Ca", "4c", 0, 0.3987, 0.25], ["Sn", "4c", 0, 0.7991, 0.25], ["H", "8e", 0.356, 0, 0]], "relaxed_in": "r²SCAN+rVV10", "starting_structure": "a calculated one from the Open Quantum Materials Database"}, "ground_state": {"method": "r²SCAN+rVV10", "program": "our DFT code", "energy_above_hull_meV_per_atom": 18, "magnetic_order": "none"}, "notes_on_the_results": {"notes": ["The remaining notes are on the crystal's structure and ground state.", "At its size, the gap in r²SCAN+rVV10 is typically 20 to 40% too narrow, by our tests, and can be under half the real one."]}, "run_times": {"this_property": ["Our DFT code, r²SCAN+rVV10 single point with density of states, 2 runs (12 atoms, 96 k-points, 704-point k-mesh for the density of states): 21 to 35 s each on 16 vCPUs (Intel Xeon).", "Of these, the runs added for the analysis of the shells (methods run: r²SCAN+rVV10) used 5.6 vCPU-minutes.", "Of these, the runs added for the analysis of the band edges (methods run: r²SCAN+rVV10) used 9.3 vCPU-minutes.", "A calculation may also rest on runs that weren't added for it."]}}